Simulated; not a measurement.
{"formula": "C9H14EuN3O10S3", "space_group": "P-1", "property": "Mössbauer parameters", "of": {"nucleus": "151Eu"}, "method": {"name": "r²SCAN+rVV10", "program": "dft", "known_error": "In our tests its isomer shifts missed 26 measured ones by 1.3 mm/s on average, of a range of 14."}, "notes": ["The parameters are for atoms at rest. Velocities are for the γ ray of 21.54 keV. The coupling is eQVzz, for the ground level's tabulated quadrupole moment Q of +903 mb (Stone, IAEA, INDC(NDS)-0833, 2021).", "The isomer shift is against EuF₃, from the density at the nucleus by a straight line that is fitted to the measured shifts of 26 sites. It spreads the shifts of Eu(II) about half as widely again as they are measured. For Eu(III) it has held only in oxides and a fluoride. Beside Cl and Br, r²SCAN left that ion partly divalent, and its shift 4 mm/s too low. We haven't compared this nucleus's calculated couplings with measured ones.", "Spin–orbit coupling is left out, which can move the gradients at and beside Eu. In our tests it moved some heavy elements' by next to nothing, and Bi's in Bi₂Se₃ by over half.", "The gradients are those of the magnetic state, whose order, uneven filling of the orbitals or slight distortion can give a site a gradient or an asymmetry that the structure's symmetry forbids.", "The remaining notes are on the crystal's structure and ground state.", "r²SCAN puts Eu's filled 4f levels too high, which narrows the gap of a compound of divalent Eu or closes it, and its volume can be 5% too small. It also binds trivalent Eu too weakly, by about 0.6 eV for each Eu atom beyond its usual error, in our test against measurement.", "Beside the open 4f shell of trivalent Ce, Eu or Yb, the gap in r²SCAN+rVV10 usually opens at the 4f levels, and was 4 to 8 times too narrow in our tests on five oxides.", "r²SCAN+rVV10 can choose the wrong magnetic order, or give one to a crystal that really has none."], "caution": "The crystal's structure or ground state is in some doubt; see the notes after the results.", "structure": {"cell": {"a": 8.22, "b": 8.927, "c": 11.537, "alpha": 99.3, "beta": 101.22, "gamma": 94.54}, "sites": [["N", "2i", 0.1099, 0.0525, 0.3215], ["N", "2i", 0.1163, 0.8862, 0.5865], ["N", "2i", 0.1277, 0.131, 0.7061], ["H", "2i", -0.0062, 0.41, 0.7205], ["H", "2i", 0.0003, 0.8101, 0.9849], ["H", "2i", 0.0735, 0.2425, 0.1502], ["H", "2i", 0.0884, 0.5232, 0.155], ["H", "2i", 0.2164, 0.7418, 0.4923], ["H", "2i", 0.2114, 0.0775, 0.0973], ["H", "2i", 0.2033, 0.8447, 0.8775], ["H", "2i", 0.3611, 0.2136, 0.4334], ["H", "2i", 0.373, -0.0103, 0.1058], ["H", "2i", 0.3519, 0.3206, 0.6755], ["H", "2i", 0.3441, 0.6484, 0.5493], ["H", "2i", 0.3511, 0.963, 0.8694], ["H", "2i", 0.4057, 0.4072, 0.5014], ["H", "2i", 0.439, 0.7053, 0.3316], ["Eu", "2i", 0.4861, 0.3286, 0.0912], ["C", "2i", -0.0106, 0.393, 0.8114], ["C", "2i", 0.0243, 0.9146, 0.2799], ["C", "2i", 0.0322, 0.1482, 0.3871], ["C", "2i", 0.1642, 0.4272, 0.8902], ["C", "2i", 0.1929, 0.0245, 0.6398], ["C", "2i", 0.3281, 0.3283, 0.4254], ["C", "2i", 0.3704, 0.3625, 0.3104], ["C", "2i", 0.4522, 0.2508, 0.6997], ["C", "2i", 0.4925, 0.2671, 0.8344], ["O", "2i", 0.0003, 0.8397, 0.9074], ["O", "2i", 0.2152, 0.344, 0.9641], ["O", "2i", 0.2435, 0.5463, 0.874], ["O", "2i", 0.2622, 0.3642, 0.2179], ["O", "2i", 0.287, 0.6635, 0.4702], ["O", "2i", 0.329, 0.0852, 0.0934], ["O", "2i", 0.316, 0.8544, 0.8602], ["O", "2i", 0.466, 0.5983, 0.106], ["O", "2i", 0.4842, 0.1558, 0.8881], ["O", "2i", 0.4747, 0.6184, 0.6902], ["S", "2i", 0.1171, 0.3369, 0.4431], ["S", "2i", 0.1266, 0.7881, 0.1951], ["S", "2i", 0.3953, 0.059, 0.6187]], "relaxed_in": "r²SCAN+rVV10", "starting_structure": "a measured one from the Crystallography Open Database"}, "values": {"sites": {"Eu": {"isomer_shift_mm_per_s": 0.3, "quadrupole_coupling_mm_per_s": null}}}, "ground_state": {"method": "r²SCAN+rVV10", "program": "dft", "energy_above_hull_meV_per_atom": 143, "magnetic_order": "ferromagnetic", "kind_of_order_is_decided_in_this_method": false}, "notes_on_the_results": {"notes": ["At Eu the calculation gives a quadrupole coupling eQVzz of +8.87 mm/s, from Vzz = +7.06 along c and η = 0.80, with Vzz in 10²¹ V/m².", "No quadrupole coupling is given as a value, since the f shell isn't half full, and this calculation can't be relied on for which of its orbitals are filled.", "No hyperfine field is given, since in our tests at Eu and Gd its contact part was 3 to 8 times the whole measured field.", "The remaining notes are on the crystal's structure and ground state.", "Its Eu has a moment of about 6 μB, which marks it as trivalent, or nearly so. The real trivalent ion has no moment in its ground state, since its orbital moment, which is left out here, cancels its spin. r²SCAN+rVV10 also puts its one empty majority-spin 4f level at or just above the Fermi level, which closes any real gap or makes it far too narrow.", "The magnetic order is undecided, since the lowest states are too close to rank with confidence."]}, "run_times": {"this_property": ["r²SCAN+rVV10 single point with electric field gradients (80 atoms, 60 k-points, spin-polarised): 8.8 min on 16 vCPUs (AMD EPYC)."]}}